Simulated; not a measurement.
{"formula": "MgHgSn2P4", "space_group": "I-4", "property": "point defect", "of": {"defect": "Li on Mg's site"}, "method": {"name": "HSE06 supercell at one k-point, with the atoms held where r²SCAN+rVV10 left them after a search in PBEsol, and corrected for its size", "program": "VASP 6.6.1, with our DFT code for the band gap and the permittivities, and pydefect 0.10.1 for the correction"}, "notes": ["Charges from +1 to −1 were calculated, in a supercell of 48 atoms whose images lie 10.9 Å apart. There, at one mean-value k-point, away from Γ, VASP relaxed ten defect structures with PBEsol, and then, with r²SCAN+rVV10, the best at each charge that the defect held. A relaxation stops, often at its first step in the second functional, once it is predicted to gain under 4 meV more in the first or 8 meV in the second, and that gain is counted. One that runs out of steps may have up to 50 meV left. The size correction (after Kumagai and Oba) uses a static permittivity of 13.6 to 13.9 by axis.", "Only the nearest neighbours are listed, so longer bonds may be left out.", "A shallow level's depth isn't the hybrid's own, since the model takes its mass and permittivity from the study in r²SCAN.", "The remaining notes are on the crystal's structure and ground state.", "Without spin–orbit coupling, a narrow gap in r²SCAN+rVV10 of a compound of Sb, Te, Hg or Tl can be too wide as well as too narrow."], "caution": "Some of these results are doubtful; see the notes after them.", "structure": {"cell": {"a": 5.889, "c": 11.505}, "sites": [["Mg", "2a", 0, 0, 0], ["Hg", "2c", 0, 0.5, 0.25], ["Sn", "2b", 0, 0, 0.5], ["Sn", "2d", 0, 0.5, 0.75], ["P", "8g", 0.2457, 0.2527, 0.6237]], "relaxed_in": "r²SCAN+rVV10", "starting_structure": "a calculated one from the Open Quantum Materials Database"}, "values": {"host_band_gap_eV": 1.35, "stable_charges": [0, -1], "transition_levels": [{"charges": "0/-1", "above_valence_band_eV": 0.03, "below_conduction_band_eV": 1.32, "kind": "shallow acceptor"}]}, "ground_state": {"method": "r²SCAN+rVV10", "program": "our DFT code", "energy_above_hull_meV_per_atom": 43, "magnetic_order": "none"}, "notes_on_the_results": {"notes": ["VASP then ran HSE06 on two of the defect's structures and on the perfect cell, with the atoms held. Those are the states that were stable in r²SCAN or might become so, and the hybrid hasn't tested any other charge. The valence-band top is the perfect cell's highest level, moved by r²SCAN's step from its k-point to the true top, and the gap of 1.3 eV is HSE06's by our DFT code. These values leave out spin–orbit coupling, which narrows the ground state's gap by 0.02 eV.", "As the Fermi level rises through the gap, the defect's charge goes from 0 to −1. (0/−1) is shallow: no deeper state of its hole was found, and a hydrogen-like model with a calculated band mass of 0.44 free-electron masses binds it by roughly 0.031 eV. No positive state was found to be stable in the gap.", "Counting from the valence-band top, the study from r²SCAN+rVV10's energies, in the same gap, has (0/−1) shallow, about 0.031 eV from the valence-band top by a hydrogen-like model.", "At a charge of −1, it has 4 P at 2.43 Å, where Mg had 4 P at 2.53 Å.", "In HSE06 some of the charge is in a band at a charge of 0, so that state is left out.", "These further numbers aren't settled. A state at a charge of 0 isn't counted, since some of the charge is in a band. If it is counted, then by HSE06's own states, at 0 and −1, (0/−1) lies 0.16 eV above the valence-band top. The energy of so spread a hole depends on the cell. At its one k-point, the perfect crystal's highest filled level lies 0.15 eV below the valence-band top, and the hole gains up to 0.11 eV by exchange with itself."], "on_the_method": {"known_error": "Only two deep acceptors' levels were checked, which were 0.06 and 0.13 eV deeper than measured."}}, "run_times": {"this_property": ["Our DFT code, r²SCAN single point, 2 runs (8 atoms): 6 s (4×4×4 k-mesh) and 10 s (200 k-points) on 4 vCPUs (AMD EPYC).", "Our DFT code, r²SCAN single point with band energies, 2 runs (8 atoms, 4×4×4 k-mesh): 6 s (bands at 18 k-points) and 11 s (bands at 62 k-points) on 4 vCPUs (AMD EPYC).", "Our DFT code, HSE06 single point with band energies (8 atoms, 75 k-points, bands at 2 k-points): 27 s on 16 vCPUs (AMD EPYC 9R45).", "Our DFT code, r²SCAN single point with band energies (8 atoms, 5×5×5 k-mesh, bands at 4 k-points): 28 s on 4 vCPUs (AMD EPYC 7R43).", "Our DFT code, r²SCAN DFPT Γ-point phonons, permittivity and Born charges with their ground state (8 atoms, 128 k-points, 9×9×9 k-mesh for the density and further k-points of its own for the field's response): 85 s on 16 vCPUs (Intel Xeon).", "pydefect, finite-size charge corrections, 10 runs: 2 to 3 s each on 4 vCPUs (AMD EPYC), summing to 23 s.", "Its runs, timed or not, include those on the perfect crystal, and the semilocal search for the defect's structures."]}}